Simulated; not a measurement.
{"formula": "Ca3Cu8Sn4", "space_group": "P6_3mc", "property": "electric field gradients and quadrupole couplings", "method": {"name": "r²SCAN", "program": "dft", "known_error": "In our tests on 74 crystals, 83 quadrupole couplings of various elements lay typically 10% from the measured ones, and within 25% four times in five, though small ones can be far off."}, "notes": ["The gradients are for atoms at rest. Vzz is the tensor's principal value of largest size. A coupling is the size of eQVzz/h, for the isotope's tabulated quadrupole moment Q (Stone, IAEA, INDC(NDS)-0833, 2021). A site's number counts its element's sites in the structure's order.", "Spin–orbit coupling is left out, which can move the gradients at and beside Sn. In our tests it moved some heavy elements' by next to nothing, and Bi's in Bi₂Se₃ by over half."], "caution": "Some of these results are doubtful; see the notes after them.", "structure": {"cell": {"a": 9.098, "c": 7.667}, "sites": [["Ca", "6c", 0.4755, 0.5245, 0], ["Cu", "2a", 0, 0, 0.2232], ["Cu", "2b", "1/3", "2/3", 0.3352], ["Cu", "6c", 0.101, 0.899, 0.9752], ["Cu", "6c", 0.1626, 0.8374, 0.6664], ["Sn", "2b", "1/3", "2/3", 0.6926], ["Sn", "6c", 0.1685, 0.8315, 0.2927]], "relaxed_in": "r²SCAN", "starting_structure": "a calculated one from the Materials Project"}, "values": {"sites": {"Ca": {"Vzz_1e21_V_per_m2": -1.25, "asymmetry": 0.49, "isotope": "43Ca", "quadrupole_coupling_size_MHz": 1.23, "highest_NQR_line_MHz": 0.257}, "Cu1": {"Vzz_1e21_V_per_m2": 0.24, "asymmetry": 0.0, "Vzz_axis": "along c", "isotope": "63Cu", "quadrupole_coupling_size_MHz": 1.25, "highest_NQR_line_MHz": 0.625}, "Cu2": {"Vzz_1e21_V_per_m2": 1.12, "asymmetry": 0.0, "Vzz_axis": "along c (towards a neighbouring Sn)", "isotope": "63Cu", "quadrupole_coupling_size_MHz": 5.96, "highest_NQR_line_MHz": 2.98}, "Cu3": {"Vzz_1e21_V_per_m2": 2.58, "asymmetry": 0.59, "Vzz_axis": "at right angles to c", "isotope": "63Cu", "quadrupole_coupling_size_MHz": 13.7, "highest_NQR_line_MHz": 7.24}, "Cu4": {"Vzz_1e21_V_per_m2": -1.03, "asymmetry": 0.07, "Vzz_axis": "at 88° to its shortest bond (to Cu)", "isotope": "63Cu", "quadrupole_coupling_size_MHz": 5.5, "highest_NQR_line_MHz": 2.75}, "Sn1": {"Vzz_1e21_V_per_m2": null}, "Sn2": {"Vzz_1e21_V_per_m2": 3.19, "asymmetry": 0.06}}}, "ground_state": {"method": "r²SCAN", "program": "dft", "energy_above_hull_meV_per_atom": 5, "magnetic_order": "none"}, "notes_on_the_results": {"notes": ["In 10²¹ V/m², Vzz comes out as +0.06 (asymmetry 0.00) at Sn1. That isn't given as a value, since it changes much with the k-points.", "At Cu1, a coarser mesh of k-points changes the gradient by 21%.", "At Cu4, a coarser mesh of k-points changes the gradient by 8%.", "By Löwdin's projections, Cu2's d orbitals hold 9.75 electrons, and dxy + dx²−y² − (dxz + dyz)/2 − dz² is −0.01, with z along the axis of Vzz; Cu3's d orbitals hold 9.79 electrons, and dxy + dx²−y² − (dxz + dyz)/2 − dz² is −0.02, with z along the axis of Vzz; Cu4's d orbitals hold 9.76 electrons, and dxy + dx²−y² − (dxz + dyz)/2 − dz² is +0.01, with z along the axis of Vzz. These counts move charge from anions to cations, so they compare only between sites with like neighbours, and to about 0.03 electron. A positive imbalance makes Vzz more positive, but uneven p orbitals, which aren't counted, often outweigh it.", "At Ca and Sn2, a coarser mesh of k-points may change the gradient by up to a quarter, or by 0.04 × 10²¹ V/m² where it is small."]}, "run_times": {"this_property": ["r²SCAN single point with electric field gradients, 2 runs (30 atoms): 50 s (150 k-points) and 63 s (252 k-points) on 16 vCPUs (AMD EPYC).", "r²SCAN single point (30 atoms, 252 k-points): 86 s on 16 vCPUs (AMD EPYC).", "Together these used 53 vCPU-minutes."]}}